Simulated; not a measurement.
{"material": "amorphous Si₉₃N₇ at 2.264 g/cm³", "nominal_atomic_percent": {"N": 7.0, "Si": 93.0}, "how_its_cells_were_made": "Learned potentials (NEPs) cooled 6 melts of about 101 atoms (starting temperature 2100 to 2200 K) at 3.6 to 60 K/ps, at the stated density. Of several coolings of each, the amorphous one of lowest energy was annealed by the learned potential PET-MAD. The amorphous ones were 2 from NEP89 and 4 from the NEP fitted to PBEsol. VASP, in r²SCAN+rVV10 without spin, then relaxed each glass's atoms at 0 K. Springs hindered gas molecules from forming while it was hot. The density is an input. So fast a quench leaves far more dangling bonds than a real film has, and the composition may really crystallise or unmix.", "cell": "Number 4 of 6. One cell's values scatter about the glass's.", "atoms_in_the_cell": {"N": 6, "Si": 92}, "structure": {"method": "A learned potential's quench, last relaxed in r²SCAN+rVV10 by our DFT code.", "cubic_cell_side_angstrom": 12.508, "positions_angstrom": {"N": [[9.33, 4.95, 3.67], [7.4, 5.8, 5.62], [1.84, 2.25, 11.33], [3.95, 3.59, 10.23], [3.6, 3.01, 2.16], [10.18, 6.24, 6.18]], "Si": [[10.56, 1.0, 0.5], [7.26, 9.48, 10.55], [8.69, 10.47, 7.23], [12.23, 4.12, 1.88], [4.61, 3.93, 7.0], [3.36, 12.0, 10.8], [3.54, 5.3, 10.26], [6.76, 0.64, 0.82], [6.58, 0.45, 4.67], [7.14, 11.17, 8.86], [3.42, 1.29, 2.21], [7.36, 3.52, 12.04], [12.3, 0.15, 9.33], [6.86, 2.52, 9.89], [10.48, 5.6, 2.46], [1.36, 10.98, 5.97], [1.47, 0.32, 7.61], [9.59, 4.19, 11.64], [11.41, 3.08, 12.45], [3.06, 3.15, 5.46], [5.32, 5.47, 2.11], [10.03, 1.75, 6.52], [5.16, 7.33, 3.47], [7.48, 9.3, 5.58], [5.72, 10.89, 5.36], [10.09, 3.74, 9.33], [3.4, 5.75, 7.9], [0.65, 3.5, 11.0], [6.81, 6.28, 9.25], [5.22, 7.23, 7.7], [10.29, 7.1, 7.75], [9.25, 6.13, 0.45], [11.14, 9.06, 4.01], [1.55, 5.56, 1.37], [1.82, 11.15, 3.64], [1.02, 9.25, 10.86], [5.37, 9.06, 1.79], [5.08, 11.25, 7.65], [8.84, 8.48, 3.84], [8.49, 10.31, 12.38], [6.93, 4.28, 6.44], [12.32, 6.29, 8.61], [7.04, 2.73, 1.75], [1.19, 2.63, 7.01], [7.96, 2.34, 5.44], [4.06, 10.27, 3.53], [10.74, 9.42, 7.77], [5.17, 8.77, 11.71], [11.71, 10.39, 9.74], [5.12, 3.32, 2.97], [10.6, 9.71, 11.75], [8.72, 3.3, 3.4], [12.47, 3.92, 8.79], [3.33, 9.65, 10.46], [1.29, 0.59, 11.19], [3.18, 8.2, 4.34], [1.51, 7.41, 2.84], [4.03, 9.22, 8.18], [1.21, 0.64, 2.56], [8.67, 7.6, 9.58], [9.14, 12.5, 3.71], [11.62, 10.41, 5.85], [0.08, 10.12, 0.35], [7.85, 4.23, 8.58], [8.59, 0.11, 12.01], [0.47, 9.5, 2.53], [11.87, 3.08, 5.66], [6.34, 7.22, 5.61], [11.82, 5.58, 5.7], [7.25, 11.81, 2.64], [0.13, 12.43, 0.57], [10.23, 1.42, 8.87], [0.03, 7.12, 10.73], [7.65, 9.57, 2.02], [10.28, 7.45, 11.36], [6.83, 5.67, 0.3], [4.46, 0.74, 0.06], [1.32, 6.66, 6.95], [4.52, 1.54, 4.36], [12.38, 2.39, 3.46], [4.69, 2.62, 8.96], [3.68, 0.43, 8.62], [5.42, 6.51, 11.13], [8.95, 6.16, 4.89], [3.46, 2.79, 11.69], [8.2, 0.58, 9.75], [1.52, 5.59, 11.55], [3.46, 4.31, 1.05], [2.33, 8.81, 6.51], [9.9, 12.0, 5.84], [10.28, 1.71, 2.7], [11.97, 6.89, 3.79]]}}, "density": {"method": "It's an input.", "g_per_cm3": 2.26}, "pressure": {"method": "The static pressure at that density, in r²SCAN+rVV10 by our DFT code.", "known_error": "It was within 1.5 GPa of VASP's in 19 films. It depends on the quench, and isn't a prediction of a deposited film's stress.", "gpa": -1.5}, "thermal_conductivity": {"method": "Calculated by the harmonic theory of Allen and Feldman, in r²SCAN+rVV10 without spin, by our plane-wave PAW DFT code. That relaxed the cell's atoms again at its volume, to 0.003 eV/Å, and found its force constants by perturbation theory, at 500 eV and the k-point (¼, ¼, ¼). They were interpolated to 4×4×4 wavevectors, with the long-ranged forces of the Born charges. A mode's diffusivity sums its couplings to the others by the heat flux, and we gave that sum's delta function a Gaussian's standard deviation of 1.1 meV, which is four spacings of the lower half of the modes. The modes have Bose–Einstein statistics, and the structure is frozen at every temperature. Anharmonicity, the long free paths of sound waves, any electrons' heat and a film's interfaces are left out.", "known_error": "It failed its check, and can read far too low. For 17 films of silicon nitride, silicon and carbon at room temperature, it gave a median 0.7 of the measured value, and 0.4 to 1.0 for eight in ten. It told them apart no better than one constant does. Hydrogenated silicon came out at a third of the measured value, and a bulk diamond-like carbon at under a tenth. Three carbon films read 0.8 to 1.5 at room temperature, and 0.4 to 0.9 at 100 K.", "cautions": ["Some of these results are doubtful; see the notes after them."], "at_300_k_w_per_m_k": 0.788, "along_x_y_and_z_at_300_k_w_per_m_k": [0.836, 0.734, 0.796], "by_temperature_w_per_m_k": {"100 K": 0.473, "150 K": 0.624, "200 K": 0.709, "250 K": 0.758, "300 K": 0.788, "400 K": 0.822, "500 K": 0.839, "600 K": 0.848}, "notes_on_the_results": {"cautions": ["In this cell, halving or doubling the Gaussian changes the value at 300 K by 13%.", "In this cell, halving or doubling the Gaussian changes the value at 100 K by 19%."]}}, "dielectric_response": {"method": "Perturbation theory in r²SCAN+rVV10 by our DFT code, on a shifted 2×2×2 mesh, with the ions' part from the harmonic modes at Γ. One soft mode can dominate that part in a cell.", "known_error": "These weren't checked against measurements, and defect levels in a quenched cell's gap can inflate them. In 16 cells the electronic constant was a median 7% above that of a method in VASP, and the static one 11%.", "electronic_dielectric_constant": 16.3, "static_dielectric_constant": 17.4, "mean_born_charges_e": {"N": -3.57, "Si": 0.23}}, "run_times": ["r²SCAN+rVV10 relaxation, perturbation theory with a field and Allen–Feldman sums in our DFT code (98 atoms): 1,733 s on 16 vCPUs (AMD EPYC)."]}